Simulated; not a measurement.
{"formula": "RbCr2PaO8", "space_group": "C2/m", "property": "magnetic ordering temperature, exchange couplings and magnons", "method": {"name": "r²SCAN fit to collinear orders' energies, with a classical Monte Carlo", "program": "The DFT code and UppASD 6.0.2", "known_error": "On insulators in our tests, it came within a quarter of the measured ordering temperature for 8 of 17, and was mostly too high."}, "notes": ["These values belong to the calculated collinear order, which may well not be the real one, and another order would have others.", "The couplings are from the energies of collinear orders, with the relaxed crystal held. 14 runs were made, in cells of up to 48 atoms. The k-meshes have 24 to 48 points.", "The model leaves out anisotropy, which can hold a collinear order against a small gain.", "The Curie–Weiss temperature is much rougher than an ordering temperature, and can have the wrong sign where couplings compete.", "A coupling's neighbours are the number of such pairs that an atom of its first site has, on average.", "With the same couplings, quantum spins S would have mean-field and Curie–Weiss temperatures (S + 1)/S times as large as these classical ones.", "For Cr, Mn, Fe and Ni, r²SCAN's couplings are about 1.2 to 2.2 times too strong (judging by Alaei et al., arXiv:2504.15764). Classical spins order too low, which partly hides that in the temperature.", "The values leave out spin–orbit coupling.", "The remaining notes are on the crystal's structure and ground state.", "Few compounds of Pa have been made, so a missing competing phase is likelier than usual.", "r²SCAN can choose the wrong magnetic order, or give one to a crystal that really has none."], "caution": "The crystal's structure or ground state is in some doubt; see the notes after the results.", "values": {"curie_temperature_K": null, "mean_field_temperature_K": null, "curie_weiss_temperature_K": 13, "model_keeps_the_order": false, "magnon_bandwidth_meV": null, "mean_spins_with_what_they_induce_μB": {"Cr": 1.0}, "chief_couplings": [{"pair": "Cr–Cr", "distance_Å": 5.1, "neighbours": 1, "J_meV": -0.36}, {"pair": "Cr–Cr", "distance_Å": 5.1, "neighbours": 2, "J_meV": 0.3}, {"pair": "Cr–Cr", "distance_Å": 5.13, "neighbours": 2, "J_meV": 1.22}, {"pair": "Cr–Cr", "distance_Å": 5.26, "neighbours": 1, "J_meV": -0.07}, {"pair": "Cr–Cr", "distance_Å": 5.7, "neighbours": 2, "J_meV": -1.15}, {"pair": "Cr–Cr", "distance_Å": 5.78, "neighbours": 4, "J_meV": 0.59}, {"pair": "Cr–Cr", "distance_Å": 7.64, "neighbours": 2, "J_meV": 0.31}]}, "structure": {"cell": {"a": 10.06, "b": 5.696, "c": 7.834, "beta": 91.51}, "sites": [["Rb", "2a", 0, 0, 0], ["Cr", "4i", 0.332, 0, 0.2514], ["Pa", "2c", 0, 0, 0.5], ["O", "4i", 0.1808, 0, 0.3423], ["O", "4i", 0.3334, 0, 0.0482], ["O", "8j", 0.0772, 0.2581, 0.6727]], "relaxed_in": "r²SCAN", "starting_structure": "a calculated one from the Alexandria database"}, "ground_state": {"method": "r²SCAN", "program": "dft", "energy_above_hull_meV_per_atom": 113, "magnetic_order": "ferromagnetic"}, "notes_on_the_results": {"notes": ["They are fitted to E = −Σ J e·e over pairs of unit vectors, so a positive J favours parallel spins. There are 7 couplings, out to 7.6 Å, which take in those of longer bonds. The fit misses the energies by 0.01 meV per spin, where those energies span 5.4 meV per spin.", "All of one atom's couplings add up to: Cr +3.27 meV.", "Cooled in UppASD, the model ends in a spiral with a period of about 28 Å, 0.07 meV per spin below this order. That gain is 4.1% of the cooled state's energy. In that state the Cr–Cr pairs at 5.13 Å that are parallel in this order have a mean cosine of +0.81, and the Cr–Cr pairs at 5.70 Å that are parallel in this order have a mean cosine of +0.31.", "In a classical Monte Carlo (UppASD) the cooled state orders at 3.7 K, against 13 K in mean field. Since that state isn't the collinear order that was calculated, neither of its temperatures is given as a value.", "The remaining notes are on the crystal's structure and ground state.", "The crystal's relaxation began in space group P-3m1 with 12 atoms in the primitive cell, and didn't keep that symmetry.", "Without a U, the gap in r²SCAN of a compound with moments on an open d shell can be several times too narrow."]}, "run_times": {"this_property": ["r²SCAN single point, 14 runs (spin-polarised): from 12 s (24 atoms, 48 k-points) to 93 s (48 atoms, 24 k-points) on 16 vCPUs, summing to 10 min.", "UppASD, classical Heisenberg Monte Carlo temperature scan with the model's ground state (4 spins and 28 couplings per cell, supercells of some thousands of spins): 16 s on 16 vCPUs (Intel Xeon).", "Together these used 2.8 vCPU-hours."]}}